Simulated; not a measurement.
{"formula": "K2Hf(PO4)2", "space_group": "P-3", "property": "orbital make-up of the electronic states", "method": {"name": "r²SCAN, with Löwdin's projections of the states", "program": "our DFT code", "known_error": "In our tests on 61 crystals, our DFT code and VASP agreed within 0.05 eV on a centre and 1 point on a share nine times in ten, but another choice of orbitals often changes a share by 10 to 60% of itself, and typically moves a centre by 0.1 eV, or by 0.3 for an early metal's d and 0.7 for a metal's p."}, "notes": ["Our DFT code projects the states on free atoms' orbitals, made orthogonal by Löwdin's method, and our own script averages over energy, so counts and shares are approximate.", "A shell's centre is the mean energy of the middle 80% of its filled states, over all its element's atoms, and its marks are the means around their 10% and 90% points. Its count includes its share of the bonds, so a formally empty shell has one too.", "What a shell has below the lowest energy that is counted, as in the 2s bands of N, O and F, is left out, so its count can be short.", "Energies are from the valence-band top, and states are counted down to −12 eV, or −17 for K 3p. A shell may have gaps between its marks, so its centre is a mean and needn't be a level. Weight in a distant band can pull a mark far out, and the centre too.", "The shares of the highest filled and the lowest empty state are means over any states that are degenerate with them. Those within 0.3 eV can differ, since a flatter band nearby can outweigh that state.", "These states are calculated without spin–orbit coupling, which would split Hf 5d.", "The remaining notes are on the crystal's structure and ground state.", "The gap in r²SCAN is typically 20 to 30% too narrow, by our tests."], "caution": "Some of these results are doubtful; see the notes after them.", "structure": {"cell": {"a": 5.154, "c": 9.026}, "sites": [["K", "2d", "1/3", "2/3", 0.3495], ["Hf", "1a", 0, 0, 0], ["P", "2d", "1/3", "2/3", 0.8069], ["O", "2d", "1/3", "2/3", 0.6396], ["O", "6g", 0.0867, 0.3599, 0.8661]], "relaxed_in": "r²SCAN", "starting_structure": "a calculated one, made by putting other elements into a structure from the Materials Project or the Crystallography Open Database and relaxing it with the learned potential PET-OMat"}, "values": {"filled_shells": {"K 3p": {"electrons_per_atom": 6.0, "centre_eV": -11.14, "lower_mark_eV": -11.2, "upper_mark_eV": -11.1}, "Hf 5d": {"electrons_per_atom": 1.7, "centre_eV": -3.86, "lower_mark_eV": -7.2, "upper_mark_eV": -1.1}, "P 3p": {"electrons_per_atom": 1.0, "centre_eV": -4.67, "lower_mark_eV": -6.1, "upper_mark_eV": -2.1}, "O 2p": {"electrons_per_atom": 5.1, "centre_eV": -2.36, "lower_mark_eV": -5.9, "upper_mark_eV": -0.2}}, "shares_within_0.3_eV_of_the_valence_band_top_percent": {"O 2p": 97, "Hf 5d": 1, "the rest": 2}, "shares_within_0.3_eV_of_the_conduction_band_bottom_percent": {"Hf 5d": 3, "O 2p": 2, "P 3p": 1, "the rest": 94}, "shares_of_the_highest_filled_state_percent": {"O 2p": 98, "Hf 5d": 1, "the rest": 1}, "shares_of_the_lowest_empty_state_percent": {"Hf 5d": 1, "O 2p": 1, "the rest": 98}}, "ground_state": {"method": "r²SCAN", "program": "our DFT code", "energy_above_hull_meV_per_atom": 0, "magnetic_order": "none"}, "notes_on_the_results": {"notes": ["The highest energy at which K 3p holds most of the states is −11.00 eV, and the next band begins 0.65 eV above that.", "The rest of the states lies in shells that aren't named, such as most elements' outer s, or in no orbital, as between the atoms. At the conduction-band bottom it is so large that the named shells are a poor description. Most metals' empty p shells aren't projected on, so their neighbours' counts and shares take in part of that weight."]}, "run_times": {"this_property": ["Our DFT code, r²SCAN single point with density of states (13 atoms, 108 k-points, 1,014-point k-mesh for the density of states): 22 s on 16 vCPUs (Intel Xeon)."]}}